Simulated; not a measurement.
{"formula": "LaOF", "space_group": "P4/nmm", "property": "lattice thermal conductivity", "of": {"temperature_K": 600}, "method": {"name": "the phonons' Boltzmann equation with three-phonon, four-phonon and isotope scattering, and wave-like tunnelling between branches, on forces from r²SCAN", "program": "The DFT code, phono3py 4.13 and FourPhonon 1.3, with our own scripts for the force constants", "known_error": "In our test of r²SCAN near 300 K on 7 crystals with such strongly damped phonons, it was typically a factor of 1.4 from the measured value, and mostly too low."}, "notes": ["The crystal is taken as perfectly ordered, and any mixing of its elements on one kind of site, as in a solid solution, would usually lower the conductivity, and greatly if their masses differ widely.", "The conductivity is a mean over directions, for the perfect lattice as it is at 0 K, whether or not that survives to this temperature.", "The force constants were fitted to the forces in 108 randomly displaced supercells, with Born charges found by perturbation theory with r²SCAN.", "The strongest bonds set the cubic forces' share, which says little of a loosely held atom.", "The carriers' medians are weighted by the heat that each mode carries, and that of the free path needn't be the product of the other two. These medians follow whichever modes still carry the heat, so more scattering can raise them.", "Branches are counted from the lowest at each wavevector.", "The phonons' mesh has 2,025 wavevectors, and a listed mode's share of the heat is that of all its equivalent wavevectors together. The modes nearest Γ also stand for the longer waves that the mesh misses, so their shares, and those of the lowest frequencies, depend on the mesh.", "Tunnelling between branches is in the conductivity, and is left out of the shares of the heat and of the medians.", "The grains' walls are taken to scatter every phonon. The values by axis within one grain have the bulk crystal's tunnelling.", "Wavevectors q are in the reciprocal axes of the conventional cell.", "The remaining notes are on the crystal's structure and ground state.", "The gap in r²SCAN is typically 20 to 30% too narrow, by our tests."], "caution": "Some of these results are doubtful; see the notes after them.", "structure": {"origin_choice": 2, "cell": {"a": 4.076, "c": 5.827}, "sites": [["La", "2c", 0.25, 0.25, 0.2156], ["O", "2a", 0.75, 0.25, 0], ["F", "2b", 0.75, 0.25, 0.5]], "relaxed_in": "r²SCAN", "starting_structure": "a calculated one from the Materials Project"}, "values": {"conductivity_W_per_m_K": 3.6, "conductivity_by_axis_W_per_m_K": {"a": 4.2, "b": 4.2, "c": 2.3}, "isotopically_pure_conductivity_W_per_m_K": 3.6, "conductivity_in_100_nm_grains_W_per_m_K": 2.9, "conductivity_by_axis_within_one_100_nm_grain_W_per_m_K": {"a": 3.5, "b": 3.5, "c": 1.9}, "frequency_below_which_heat_is_carried_in_100_nm_grains_cm-1": {"50%": 100, "90%": 346}, "percent_of_heat_by_the_lowest_three_branches_in_100_nm_grains": 58, "lattice_thermal_diffusivity_mm2_per_s": 1.4, "isochoric_heat_capacity_MJ_per_m3_K": 2.47, "heat_carriers": {"median_free_path_nm": 6.3, "median_speed_km_per_s": 2.8, "median_lifetime_ps": 2.3, "percent_of_heat_capacity_that_carries_half_the_heat": 2.3}, "frequency_below_which_heat_is_carried_cm-1": {"50%": 78, "90%": 331}, "percent_of_heat_by_frequency_cm-1": {"0 to 50": 32, "50 to 100": 27, "100 to 150": 13, "150 to 200": 7, "200 to 250": 6, "250 to 300": 3, "300 to 350": 5, "350 to 400": 5, "over 400": 3}, "percent_of_heat_by_branch": {"1": 17, "2": 27, "3": 22, "4": 4, "5": 3, "6": 3, "7 to 18": 24}, "modes_that_carry_the_most_heat": [{"branch": 2, "at": "q = (1/15, 0, 0)", "equivalent_wavevectors": 4, "frequency_cm-1": 19, "speed_km_per_s": 3.5, "lifetime_ps": 68, "percent_of_heat": 3.7}, {"branch": 3, "at": "q = (1/15, 0, 0)", "equivalent_wavevectors": 4, "frequency_cm-1": 30, "speed_km_per_s": 5.5, "lifetime_ps": 21, "percent_of_heat": 2.8}, {"branch": 2, "at": "q = (1/15, 0, 1/9)", "equivalent_wavevectors": 8, "frequency_cm-1": 26, "speed_km_per_s": 3.1, "lifetime_ps": 34, "percent_of_heat": 2.7}, {"branch": 3, "at": "q = (1/15, 1/15, 0)", "equivalent_wavevectors": 4, "frequency_cm-1": 46, "speed_km_per_s": 5.8, "lifetime_ps": 19, "percent_of_heat": 2.5}, {"branch": 1, "at": "q = (1/15, 0, 1/9)", "equivalent_wavevectors": 8, "frequency_cm-1": 25, "speed_km_per_s": 3.1, "lifetime_ps": 24, "percent_of_heat": 2.0}, {"branch": 2, "at": "q = (1/15, 1/15, 1/9)", "equivalent_wavevectors": 8, "frequency_cm-1": 32, "speed_km_per_s": 3.2, "lifetime_ps": 25, "percent_of_heat": 1.9}, {"branch": 3, "at": "q = (1/15, 0, 1/9)", "equivalent_wavevectors": 8, "frequency_cm-1": 44, "speed_km_per_s": 5.1, "lifetime_ps": 7.4, "percent_of_heat": 1.7}, {"branch": 3, "at": "q = (0, 0, 1/9)", "equivalent_wavevectors": 2, "frequency_cm-1": 36, "speed_km_per_s": 5.5, "lifetime_ps": 20, "percent_of_heat": 1.6}], "heat_capacity_weighted_anharmonic_linewidth_percent_of_frequency": 5.5, "cubic_forces_at_classical_thermal_displacements_percent_of_harmonic": 20, "four_phonon_percent_of_heat_carrying_phonons_scattering": 12, "tunnelling_percent_of_conductivity": 9}, "ground_state": {"method": "r²SCAN", "program": "dft", "energy_above_hull_meV_per_atom": 0, "magnetic_order": "none"}, "notes_on_the_results": {"notes": ["The conductivity would be 14% higher without four-phonon scattering, and 1% lower in the relaxation-time approximation.", "Our own correction for the longest sound waves, which phono3py's mesh samples poorly, gives 8% of the conductivity.", "Tunnelling isn't calculated again for the mean values without four-phonon scattering, with one isotope of each element and in grains, but is held at 0.33 W/(m K).", "By the fitted force constants, the lowest optical mode at Γ is 124 cm⁻¹, moving the atoms mostly perpendicular to c, with 100% of its kinetic energy on La; and the lowest mode of the waves that double the cell, at Z, is 57 cm⁻¹, moving the atoms mostly perpendicular to c, with 88% of its kinetic energy on La and 11% on O.", "At 600 K its phonons are strongly damped. Heat then also shifts their frequencies, which is left out, and can change the value by a third or more.", "A separate calculation of its harmonic spectrum, by frozen waves, found no imaginary mode at its own wavevectors."]}, "run_times": {"this_property": ["Drawing of randomly displaced supercells: 1 s on 4 vCPUs (AMD EPYC).", "r²SCAN single point, 111 runs: from 4 s (18 atoms, 9 k-points) to 71 s (30 atoms, 12 k-points) on 4 vCPUs, summing to 35 min.", "r²SCAN single point (30 atoms, 15 k-points): 3 s on one H100 GPU.", "r²SCAN DFPT permittivity and Born charges with their ground state (6 atoms, 96 k-points, further k-points of its own for the field's response): 10 s on 4 vCPUs (Intel Xeon).", "phono3py and FourPhonon, phonon Boltzmann transport with three-phonon scattering and randomly sampled four-phonon processes, after a fit of force constants to given forces (6 atoms, 2,025 three-phonon q-points): 3.9 min on 16 vCPUs (AMD EPYC).", "Together these used 3.4 vCPU-hours and 3 s of an H100."]}}